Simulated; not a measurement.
{"formula": "ErCrO4", "space_group": "I4_122", "property": "infrared spectrum", "method": {"name": "r²SCAN+U (U = 1 eV on Cr), from the harmonic vibrations at Γ and the Born charges, with those charges from Berry phases, and with the electronic permittivity in HSE06", "program": "our DFT code", "known_error": "In our tests of r²SCAN on 200 measured infrared and Raman lines of 41 crystals, half of the frequencies were within 1.6% and nine in ten within 7%, soft ones worst, but no intensity was compared with a measurement; none of those tests used our PAW files with 4f in the core or was on a magnet."}, "notes": ["In our tests HSE06's electronic permittivity was 5% below the measured one in MnO, and 7 to 25% below PBEsol+U's in four oxides.", "By symmetry, the optical modes are 3A1 + 5B1 + 3B2, seen in Raman spectra alone; 4A2, seen in infrared spectra alone; and 9E, seen in both Raman and infrared spectra.", "Only a few kinds of bond are examined in naming a mode's motion, so it may also stretch others.", "The lines are at their harmonic, transverse frequencies. Stability away from Γ wasn't calculated. Intensities are areas, averaged over directions and for a mole of the formula as it's written. A relative one has the largest as 100, and is null where symmetry forbids the line. Brackets give the direction of the field that is absorbed. Only the main shares of the kinetic energy are given.", "The remaining notes are on the crystal's structure and ground state.", "Er is calculated as trivalent, with its 4f electrons held in the core, so their moment and levels are left out. Its PAW file is pslibrary's, regenerated with an added f projector that was set by agreement with VASP.", "r²SCAN+U can choose the wrong magnetic order, or give one to a crystal that really has none.", "With a U, an order of the d orbitals can distort a crystal far more than it really does."], "values": {"infrared_active_lines": 13, "strongest_line_cm-1": 771, "its_intensity_km_per_mol": 2220, "total_intensity_km_per_mol": 5684, "highest_polar_longitudinal_frequency_cm-1": 951, "lines": [{"frequency_cm-1": 91, "symmetry": "B1", "relative_intensity": null, "raman_active": true, "kinetic_energy": "O 99%", "motion": "turns CrO₄ groups"}, {"frequency_cm-1": 112, "symmetry": "E (⊥ c)", "relative_intensity": 0, "raman_active": true, "kinetic_energy": "Er 81%"}, {"frequency_cm-1": 121, "symmetry": "B1", "relative_intensity": null, "raman_active": true, "kinetic_energy": "Er 93%"}, {"frequency_cm-1": 158, "symmetry": "E (⊥ c)", "relative_intensity": 0, "raman_active": true, "kinetic_energy": "O 81%"}, {"frequency_cm-1": 182, "symmetry": "E (⊥ c)", "relative_intensity": 16, "raman_active": true, "kinetic_energy": "Er 36%, O 34%, Cr 30%"}, {"frequency_cm-1": 184, "symmetry": "A2 (∥ c)", "relative_intensity": 20, "raman_active": false, "kinetic_energy": "O 76%, Er 20%"}, {"frequency_cm-1": 190, "symmetry": "A2 (∥ c)", "relative_intensity": 15, "raman_active": false, "kinetic_energy": "O 81%, Er 16%", "motion": "turns CrO₄ groups"}, {"frequency_cm-1": 240, "symmetry": "B2", "relative_intensity": null, "raman_active": true, "kinetic_energy": "O 100%", "motion": "bends CrO₄ groups"}, {"frequency_cm-1": 251, "symmetry": "E (⊥ c)", "relative_intensity": 0, "raman_active": true, "kinetic_energy": "O 52%, Cr 37%", "motion": "stretches Er–O"}, {"frequency_cm-1": 266, "symmetry": "B1", "relative_intensity": null, "raman_active": true, "kinetic_energy": "O 48%, Cr 47%", "motion": "shifts CrO₄ groups"}, {"frequency_cm-1": 269, "symmetry": "E (⊥ c)", "relative_intensity": 7, "raman_active": true, "kinetic_energy": "O 93%", "motion": "stretches Er–O"}, {"frequency_cm-1": 306, "symmetry": "E (⊥ c)", "relative_intensity": 0, "raman_active": true, "kinetic_energy": "O 80%, Cr 19%"}, {"frequency_cm-1": 324, "symmetry": "A1", "relative_intensity": null, "raman_active": true, "kinetic_energy": "O 100%", "motion": "bends CrO₄ groups"}, {"frequency_cm-1": 382, "symmetry": "A1", "relative_intensity": null, "raman_active": true, "kinetic_energy": "O 100%", "motion": "bends CrO₄ groups"}, {"frequency_cm-1": 390, "symmetry": "E (⊥ c)", "relative_intensity": 1, "raman_active": true, "kinetic_energy": "O 88%", "motion": "bends CrO₄ groups"}, {"frequency_cm-1": 398, "symmetry": "A2 (∥ c)", "relative_intensity": 6, "raman_active": false, "kinetic_energy": "O 50%, Cr 45%", "motion": "bends CrO₄ groups"}, {"frequency_cm-1": 430, "symmetry": "B1", "relative_intensity": null, "raman_active": true, "kinetic_energy": "O 75%, Cr 25%", "motion": "bends CrO₄ groups"}, {"frequency_cm-1": 447, "symmetry": "B2", "relative_intensity": null, "raman_active": true, "kinetic_energy": "O 100%", "motion": "bends CrO₄ groups"}, {"frequency_cm-1": 771, "symmetry": "E (⊥ c)", "relative_intensity": 100, "raman_active": true, "kinetic_energy": "O 74%, Cr 26%", "motion": "stretches Cr–O antisymmetrically"}, {"frequency_cm-1": 799, "symmetry": "A2 (∥ c)", "relative_intensity": 73, "raman_active": false, "kinetic_energy": "O 70%, Cr 30%", "motion": "stretches Cr–O antisymmetrically"}, {"frequency_cm-1": 802, "symmetry": "B2", "relative_intensity": null, "raman_active": true, "kinetic_energy": "O 100%", "motion": "stretches Cr–O symmetrically"}, {"frequency_cm-1": 820, "symmetry": "B1", "relative_intensity": null, "raman_active": true, "kinetic_energy": "O 76%, Cr 24%", "motion": "stretches Cr–O antisymmetrically"}, {"frequency_cm-1": 866, "symmetry": "E (⊥ c)", "relative_intensity": 17, "raman_active": true, "kinetic_energy": "O 70%, Cr 30%", "motion": "stretches Cr–O antisymmetrically"}, {"frequency_cm-1": 905, "symmetry": "A1", "relative_intensity": null, "raman_active": true, "kinetic_energy": "O 100%", "motion": "stretches Cr–O symmetrically"}]}, "structure": {"cell": {"a": 7.046, "c": 6.193}, "sites": [["Er", "4a", 0, 0, 0], ["Cr", "4b", 0, 0, 0.5], ["O", "16g", 0.0048, 0.6841, 0.9256]], "relaxed_in": "r²SCAN+U (U = 1 eV on Cr)", "starting_structure": "a measured one from the Crystallography Open Database"}, "ground_state": {"method": "r²SCAN+U", "program": "our DFT code", "energy_above_hull_meV_per_atom": 0, "magnetic_order_without_4f_moments": "ferromagnetic"}, "notes_on_the_results": {"notes": ["The Born charges, as means over directions and each element's atoms, are 4.48 for Er, 3.84 for Cr and −2.08 for O. A line's dipole needn't follow from the mean Born charges, since their principal values run from 2.45 to 5.12 for Cr and from −3.88 to −0.78 for O.", "The remaining notes are on the crystal's structure and ground state.", "The crystal's structure is within 0.1 Å of space group I4_1/amd.", "The crystal's relaxation began in space group I4_1/amd with 12 atoms in the primitive cell, and didn't keep that symmetry.", "In our tests on oxides of tetravalent or pentavalent Cr, so narrow a gap in r²SCAN with a U was typically a quarter of HSE06's. So it may be several times too narrow, though the only one that we could set against measurement was too wide."]}, "run_times": {"this_property": ["Our DFT code, r²SCAN+U finite-difference Γ-point phonons with their ground state (12 atoms, 256 k-points, spin-polarised): 6.7 min on 16 vCPUs (Intel Xeon).", "Our DFT code, r²SCAN+U single point with Berry-phase polarisation (12 atoms, 7×7×7 k-mesh, spin-polarised): 34 s on 4 vCPUs (Intel Xeon).", "Our DFT code, r²SCAN+U single point with Berry-phase polarisation, 10 runs (12 atoms, 7×7×7 k-mesh, spin-polarised): 15 to 65 s each on 16 vCPUs, summing to 6.6 min.", "Our DFT code, HSE06 single point (12 atoms, 45 k-points, spin-polarised): 4.5 min on 16 vCPUs (AMD EPYC).", "Our DFT code, HSE06 DFPT permittivity and Born charges with their ground state (12 atoms, 45 k-points, spin-polarised): 11 min on 32 vCPUs (Intel Xeon).", "Together these used 11 vCPU-hours."]}}